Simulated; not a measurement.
{"formula": "CuNi5Se8", "space_group": "F-43m", "property": "magnetic ground state among collinear orders", "method": {"name": "r²SCAN", "program": "dft", "known_error": "On metals of V to Ni other than oxides and halides in our tests, it told rightly whether a magnet has a net moment or is an antiferromagnet in 82 of 96, made strong magnets' net moments 14% too large on average, and gave moments to 13 of 22 that have no magnetic order. Its competing phases and elements may have used any of our builds. Put on one zero, their energies agreed within 0.13 meV per atom in nine of ten, but about one magnetic run in fifty ended in another state."}, "notes": ["The moments are spins alone, and a site's is that within a sphere whose radius is about 0.4 of its atom's shortest bond.", "A label such as Ni1 counts that element's sites, in the structure's order.", "The polarisation is averaged over about 0.1 eV.", "Moments that are too large can reverse the polarisation's sign, as they do in iron.", "In our tests r²SCAN made most magnetic metals' net moments too large, a few by over half. A weak moment can be several times too large, and even a large one may not be real.", "Without a U, r²SCAN can turn an insulating sulfide or selenide with moments into a metal, as r²SCAN did GaV₄S₈ in our tests, though most such metals had no gap in HSE06 either."], "caution": "Some of these results are doubtful; see the notes after them.", "structure": {"cell": {"a": 10.019}, "sites": [["Cu", "4a", 0, 0, 0], ["Ni", "4c", 0.25, 0.25, 0.25], ["Ni", "16e", 0.625, 0.625, 0.625], ["Se", "16e", 0.3836, 0.3836, 0.3836], ["Se", "16e", 0.8646, 0.8646, 0.8646]], "relaxed_in": "r²SCAN", "starting_structure": "a calculated one from the Open Quantum Materials Database"}, "values": {"magnetic_order": "ferrimagnetic", "kind_of_order_is_decided_in_this_method": true, "net_moment_μB_per_formula_unit": 1.54, "magnetisation_T": 0.071, "site_moments_μB": {"Cu": -0.04, "Ni1": -0.56, "Ni2": 0.57}, "spin_polarisation_at_fermi_level_percent": 67, "list_of_orders": [{"order": "the ground state's order (spins opposed in none of the Ni2–Ni2 pairs at 3.54 Å and all of the Ni1–Ni2 pairs at 4.15 Å)", "energy_meV_per_magnetic_atom": 0}, {"order": "spins opposed in 1/4 of the Ni2–Ni2 pairs at 3.54 Å and 3/4 of the Ni1–Ni2 pairs at 4.15 Å (0.3 μB on Ni)", "energy_meV_per_magnetic_atom": 19.3}, {"order": "spins opposed in 1/3 of the Ni2–Ni2 pairs at 3.54 Å (0.2 μB on only 4/5 of the Ni)", "energy_meV_per_magnetic_atom": 22}]}, "ground_state": {"method": "r²SCAN", "program": "dft", "energy_above_hull_meV_per_atom": 4}, "notes_on_the_results": {"notes": ["By their coarse meshes of k-points, the list's energies can be several meV off.", "Spins are parallel out to 3.54 Å, and opposed in all of the Ni1–Ni2 pairs at 4.15 Å.", "This is the lowest state found from 12 collinear starts. The list's distances and energies, per Ni, are from rougher runs with fewer k-points, on the structure relaxed from parallel spins. Some spins of a parallel start turned over by themselves, so there is no relaxed parallel state to compare with. The list leaves out the state without moments, which lies at +22."]}}